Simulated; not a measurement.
{"formula": "Gd4Cu2O", "space_group": "I4/mmm", "property": "Mössbauer parameters", "of": {"nucleus": "155Gd"}, "method": {"name": "r²SCAN", "program": "our DFT code", "known_error": "In our tests its isomer shifts missed 17 measured ones by 0.02 mm/s on average, of a range of 0.7."}, "notes": ["The parameters are for atoms at rest. Velocities are for the γ ray of 86.5 keV. The coupling is eQVzz, for the ground level's tabulated quadrupole moment Q of +1270 mb (Stone, IAEA, INDC(NDS)-0833, 2021). A site's number counts its element's sites in the structure's order.", "The isomer shift is against a source in SmPd₃, from the density at the nucleus by a straight line that is fitted to the measured shifts of 17 sites. Thirteen of those sites are in closely related silicides, and none is in an oxide. In our tests on three metals, Vzz was 0.4 to 1.6 times the measured one.", "Spin–orbit coupling is left out, which can move the gradients at and beside Gd. In our tests it moved some heavy elements' by next to nothing, and Bi's in Bi₂Se₃ by over half.", "The gradients are those of the magnetic state, whose order, uneven filling of the orbitals or slight distortion can give a site a gradient or an asymmetry that the structure's symmetry forbids.", "The remaining notes are on the crystal's structure and ground state.", "r²SCAN can choose the wrong magnetic order in a metal."], "caution": "The crystal's structure or ground state is in some doubt; see the notes after the results.", "structure": {"cell": {"a": 4.727, "c": 13.9}, "sites": [["Gd", "4c", 0, 0.5, 0], ["Gd", "4e", 0, 0, 0.1871], ["Cu", "4e", 0, 0, 0.3803], ["O", "2a", 0, 0, 0]], "relaxed_in": "r²SCAN", "starting_structure": "a calculated one from the Alexandria database"}, "values": {"sites": {"Gd1": {"isomer_shift_mm_per_s": 0.22, "quadrupole_coupling_mm_per_s": -5.88, "Vzz_1e21_V_per_m2": -13.4, "asymmetry": 0.33, "Vzz_axis": "at right angles to c (towards a neighbouring O)"}, "Gd2": {"isomer_shift_mm_per_s": 0.31, "quadrupole_coupling_mm_per_s": -0.83, "Vzz_1e21_V_per_m2": -1.9, "asymmetry": 0, "Vzz_axis": "along c (along its bonds to Cu and O)"}}, "mean_isomer_shift_mm_per_s": 0.27}, "ground_state": {"method": "r²SCAN", "program": "our DFT code", "energy_above_hull_meV_per_atom": 87, "magnetic_order": "antiferromagnetic", "kind_of_order_is_decided_in_this_method": false}, "repeats": [{"of": "a Mössbauer calculation", "report": ["Mössbauer parameters of ¹⁵⁵Gd, by VASP in r²SCAN, for the crystal at rest. Every atom is held where it was in our DFT code's calculation of the quadrupole splitting.", "Gd1: quadrupole coupling eQVzz −6.02 mm/s, from Vzz = −13.7 at right angles to c (towards a neighbouring O) and η = 0.27.", "Gd2: quadrupole coupling eQVzz −0.88 mm/s, from Vzz = −2.00 along c (along its bonds to Cu and O) and η = 0 (a coarser mesh of k-points changes it by 0.05 mm/s).", "Vzz is in 10²¹ V/m², and the coupling is for Q = +1270 mb, which is the ground level's.", "Spin–orbit coupling is left out, which can move the gradients at and beside Gd.", "By ABINIT in r²SCAN, with every atom held where it was in our DFT code's calculation, the isomer shift of ¹⁵⁵Gd is +0.22 mm/s at Gd1 and +0.33 mm/s at Gd2, with a mean of +0.28. ABINIT freezes the core electrons, so it has a straight-line calibration of its own, which misses 17 measured sites by 0.03 mm/s on average.", "ABINIT's shift is for our DFT code's structure, and comes from a line of its own, fitted to nearly the same measured crystals. The number of sites follows from the structure, which the repeat holds, so it isn't checked."], "run_times": {"this_calculation": ["ABINIT, r²SCAN electron densities at the nuclei with their ground state (14 atoms, 128 k-points, spin-polarised): 40 min on 16 vCPUs (AMD EPYC)."]}}], "notes_on_the_results": {"notes": ["At Gd2, a coarser mesh of k-points changes the quadrupole coupling by 0.05 mm/s.", "No hyperfine field is given, since in our tests at Eu and Gd its contact part was 3 to 8 times the whole measured field.", "The remaining notes are on the crystal's structure and ground state.", "The magnetic order is undecided, since the lowest states are too close to rank with confidence."]}}